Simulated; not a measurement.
{"formula": "ScVCo2Sb2", "space_group": "Pmn2_1", "property": "band gap", "method": {"name": "HSE06, without phonons or spin–orbit coupling, but for the values that name the coupling", "program": "dft", "known_error": "In our tests on eight compounds of Cr, Fe, Co or Ni without moments, HSE06's gap was always wider than the measured one, by 0.5 to 2.3 eV, about as much as it lay above plain r²SCAN's."}, "notes": ["The change that spin–orbit coupling makes to the gap is from HSE06 made self-consistent with it.", "Coordinates of k are in the reciprocal axes of the conventional cell."], "structure": {"cell": {"a": 4.186, "b": 8.305, "c": 5.901}, "sites": [["Sc", "2a", 0, 0.1247, 0], ["V", "2a", 0, 0.6245, 0.0271], ["Co", "2a", 0, 0.3886, 0.2783], ["Co", "2a", 0, 0.8507, 0.2396], ["Sb", "2a", 0, 0.1278, 0.4988], ["Sb", "2a", 0, 0.6227, 0.5309]], "relaxed_in": "r²SCAN", "starting_structure": "a calculated one from the Open Quantum Materials Database"}, "values": {"band_gap_eV": 1.16, "gap_type": "indirect", "valence_top_at": "Γ", "conduction_bottom_at": "zone-boundary point k = (0.5, 0, 0)", "least_direct_gap_eV": 1.24, "least_direct_gap_at": "Γ", "band_gap_with_spin_orbit_eV": 1.14, "least_direct_gap_with_spin_orbit_eV": 1.24}, "ground_state": {"method": "r²SCAN", "program": "dft", "energy_above_hull_meV_per_atom": 0, "band_gap_eV": 0.76, "band_gap_with_spin_orbit_eV": 0.75, "magnetic_order": "none"}, "run_times": {"this_property": ["HSE06 single point with band energies (12 atoms, 108 k-points, bands at 9 k-points): 82 s on 16 vCPUs (AMD EPYC).", "HSE06 single point (12 atoms, 16 k-points): 15 s on 16 vCPUs (AMD EPYC).", "HSE06+SOC single point (12 atoms, 16 k-points): 77 s on 16 vCPUs (AMD EPYC).", "Together these used 46 vCPU-minutes."]}}